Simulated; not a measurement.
{"formula": "Ca4AlP", "space_group": "P2/c", "property": "plasma frequency and Fermi velocity", "method": {"name": "r²SCAN", "program": "The DFT code and BoltzTraP2 26.3.1", "known_error": "In our tests on 28 metals, its plasma frequencies missed the measured ones by 13% in the median and were mostly too high, most of all in the magnets Fe and FeSn, at 1.7 and 2.6 times the measured."}, "notes": ["BoltzTraP2 interpolated the bands from 1092 irreducible k-points. The sums over the Fermi surface are at 300 K, without spin–orbit coupling. The plasma frequency is Drude's, unscreened. All electrons are taken to have one mean free path λ, which isn't calculated. Correlations that make electrons heavier are left out."], "structure": {"cell": {"a": 7.188, "b": 7.525, "c": 7.495, "beta": 97.33}, "sites": [["Ca", "4g", 0.2288, 0.0761, 0.0995], ["Ca", "4g", 0.2535, 0.4499, 0.4973], ["Al", "2e", 0, 0.757, 0.25], ["P", "2f", 0.5, 0.3227, 0.25]], "relaxed_in": "r²SCAN", "starting_structure": "a calculated one from the Open Quantum Materials Database"}, "values": {"plasma_frequency_eV": 1.19, "rms_fermi_velocity_1e5_m_per_s": 2.29, "resistivity_times_mean_free_path_1e-16_ohm_m2": 88.3, "lowest_plasma_frequency_eV": 0.55, "highest_plasma_frequency_eV": 1.4, "resistivity_times_mean_free_path_along_best_axis_1e-16_ohm_m2": 62.0, "resistivity_times_mean_free_path_along_worst_axis_1e-16_ohm_m2": 413}, "ground_state": {"method": "r²SCAN", "program": "dft", "energy_above_hull_meV_per_atom": 84, "magnetic_order": "none"}, "notes_on_the_results": {"notes": ["The plasma frequency is 1.40 eV along b, 1.40 along c and 0.55 normal to the bc plane, with a root mean square of 1.19. On their own k-mesh, these sums have 0.34 states per eV and atom at the Fermi level.", "The resistivity times λ is 62.0 × 10⁻¹⁶ Ω m² along c, 64.9 along b and 413 normal to the bc plane, with a harmonic mean of 88.3."]}, "run_times": {"this_property": ["r²SCAN single point with band energies, 7 runs (12 atoms, 126 k-points): from 13 s (bands at 161 k-points) to 67 s (bands at 1,092 k-points) on 16 vCPUs, summing to 3.4 min.", "BoltzTraP2, band interpolation and Boltzmann transport, 4 runs (12 atoms, 7 bands): from 3 s (62 irreducible k-points) to 4 s (1,092 irreducible k-points) on 4 vCPUs (AMD EPYC), summing to 13 s.", "Together these used 56 vCPU-minutes."]}}